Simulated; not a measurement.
{"formula": "Cr(Se2O5)(HSeO3)", "space_group": "Pnma", "property": "orbital make-up of the electronic states", "method": {"name": "r²SCAN+U (U = 1 eV on Cr), with Löwdin's projections of the states", "program": "our DFT code", "known_error": "In our tests on eleven compounds of Cr to Ni, VASP's U, which acts on other orbitals than our DFT code's, gave the d states 1 to 9 points more of the valence edge, in one made the lowest empty state another band's, and moved the d states' centre up by up to 0.4 eV and the anion's p down by up to 0.6 in the five where those were compared, while another choice of orbitals often changes a share by 10 to 60% of itself."}, "notes": ["Our DFT code projects the states on free atoms' orbitals, made orthogonal by Löwdin's method, and our own script averages over energy, so counts and shares are approximate.", "A shell's centre is the mean energy of the middle 80% of its filled states, over all its element's atoms, and its marks are the means around their 10% and 90% points. Its count includes its share of the bonds, so a formally empty shell has one too.", "Energies are from the valence-band top, and states are counted down to −12 eV. A shell may have gaps between its marks, so its centre is a mean and needn't be a level. Weight in a distant band can pull a mark far out, and the centre too.", "The U lowers the filled states of the shell that it acts on and raises the empty ones, so these figures depend on its size.", "The shares of the highest filled and the lowest empty state are means over any states that are degenerate with them. Those within 0.3 eV can differ, since a flatter band nearby can outweigh that state.", "The rest of the states lies in shells that aren't named, such as most elements' outer s, or in no orbital, as between the atoms. Most metals' empty p shells aren't projected on, so their neighbours' counts and shares take in part of that weight.", "These states are calculated without spin–orbit coupling, which would split Se 4p.", "The remaining notes are on the crystal's structure and ground state.", "In our tests on oxides, the gap in r²SCAN with a U missed measured ones by 0.5 eV on average, and was about as often too wide as too narrow.", "r²SCAN+U can choose the wrong magnetic order, or give one to a crystal that really has none."], "caution": "Some of these results are doubtful; see the notes after them.", "structure": {"cell": {"a": 8.852, "b": 11.273, "c": 7.598}, "sites": [["Cr", "4a", 0, 0, 0], ["H", "4c", 0.134, 0.25, 0.4469], ["Se", "4c", 0.4869, 0.25, 0.3046], ["Se", "8d", 0.2206, 0.6074, 0.2931], ["O", "4c", 0.0258, 0.25, 0.4236], ["O", "4c", 0.1852, 0.25, 0.7797], ["O", "8d", 0.0951, 0.1348, 0.1282], ["O", "8d", 0.1176, 0.0308, 0.7836], ["O", "8d", 0.1665, 0.6031, 0.0811]], "relaxed_in": "r²SCAN+U (U = 1 eV on Cr)", "starting_structure": "a calculated one from the Materials Project"}, "values": {"filled_shells": {"Cr 3d": {"electrons_per_atom": 4.0, "centre_eV": -2.09, "lower_mark_eV": -5.6, "upper_mark_eV": -0.2}, "H 1s": {"electrons_per_atom": 0.3, "centre_eV": -7.2, "lower_mark_eV": -11.9, "upper_mark_eV": -2.5}, "Se 4p": {"electrons_per_atom": 2.1, "centre_eV": -5.41, "lower_mark_eV": -7.5, "upper_mark_eV": -1.7}, "O 2p": {"electrons_per_atom": 4.8, "centre_eV": -3.44, "lower_mark_eV": -6.9, "upper_mark_eV": -1.4}}, "shares_within_0.3_eV_of_the_valence_band_top_percent": {"Cr 3d": 54, "O 2p": 39, "Se 4p": 3, "the rest": 4}, "shares_within_0.3_eV_of_the_conduction_band_bottom_percent": {"Cr 3d": 41, "Se 4p": 26, "O 2p": 20, "the rest": 12}, "shares_of_the_highest_filled_state_percent": {"Cr 3d": 49, "O 2p": 43, "Se 4p": 3, "the rest": 6}, "shares_of_the_lowest_empty_state_percent": {"Cr 3d": 52, "Se 4p": 18, "O 2p": 15, "the rest": 14}}, "ground_state": {"method": "r²SCAN+U", "program": "our DFT code", "energy_above_hull_meV_per_atom": 8, "magnetic_order": "antiferromagnetic"}, "notes_on_the_results": {"notes": ["What a shell has below the lowest energy that is counted, as in the 2s bands of N, O and F, is left out, so its count can be short. That limit may run through a band here, so the marks and centres of H 1s may depend on it.", "The remaining notes are on the crystal's structure and ground state.", "The crystal lies 8 meV per atom above another structure of this formula, one from the Materials Project in space group P2_1/c."]}, "run_times": {"this_property": ["Our DFT code, r²SCAN+U single point with density of states (52 atoms, 36 k-points, 280-point k-mesh for the density of states, spin-polarised): 5.5 min on 16 vCPUs (AMD EPYC)."]}}